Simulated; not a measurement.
{"formula": "PbRe2O8", "space_group": "P31m", "property": "electric field gradients and quadrupole couplings", "method": {"name": "r²SCAN", "program": "dft", "known_error": "In our tests on 74 crystals, 83 quadrupole couplings of various elements lay typically 10% from the measured ones, and within 25% four times in five, though small ones can be far off."}, "notes": ["The gradients are for atoms at rest. Vzz is the tensor's principal value of largest size. A coupling is the size of eQVzz/h, for the isotope's tabulated quadrupole moment Q (Stone, IAEA, INDC(NDS)-0833, 2021). A site's number counts its element's sites in the structure's order. The gradients are calculated with harder PAW data than usual, which can change the gradients at elements other than Re by about a tenth.", "Spin–orbit coupling is left out, which can move the gradients at and beside Pb and Re. In our tests it moved some heavy elements' by next to nothing, and Bi's in Bi₂Se₃ by over half.", "The remaining notes are on the crystal's structure and ground state.", "The gap in r²SCAN is typically 20 to 30% too narrow, by our tests.", "With spin–orbit coupling a gap in r²SCAN is usually too narrow, so it needn't be nearer the real one than the gap without."], "caution": "The crystal's structure or ground state is in some doubt; see the notes after the results.", "structure": {"cell": {"a": 11.362, "c": 4.65}, "sites": [["Pb", "1a", 0, 0, 0], ["Pb", "2b", "1/3", "2/3", 0.4539], ["Re", "3c", 0.2882, 0, 0.4886], ["Re", "3c", 0.6206, 0, 0.9864], ["O", "3c", 0.1426, 0, 0.6037], ["O", "3c", 0.2864, 0, 0.1209], ["O", "3c", 0.6154, 0, 0.6188], ["O", "3c", 0.7669, 0, 0.0894], ["O", "6d", 0.1446, 0.4335, 0.6031], ["O", "6d", 0.1473, 0.6235, 0.1018]], "relaxed_in": "r²SCAN", "starting_structure": "a calculated one from the Materials Project"}, "values": {"sites": {"Pb1": {"Vzz_1e21_V_per_m2": -11.5, "asymmetry": 0.0}, "Pb2": {"Vzz_1e21_V_per_m2": 9.27, "asymmetry": 0.0}, "Re1": {"Vzz_1e21_V_per_m2": 10.7, "asymmetry": 0.08, "Vzz_axis": "along c (towards a neighbouring O)", "isotope": "187Re", "quadrupole_coupling_size_MHz": 504, "highest_NQR_line_MHz": 151}, "Re2": {"Vzz_1e21_V_per_m2": 12.2, "asymmetry": 0.33, "Vzz_axis": "along c (towards a neighbouring O)", "isotope": "187Re", "quadrupole_coupling_size_MHz": 570, "highest_NQR_line_MHz": 167}, "O1": {"Vzz_1e21_V_per_m2": 4.28, "asymmetry": 0.04, "isotope": "17O", "quadrupole_coupling_size_MHz": 2.65, "highest_NQR_line_MHz": 0.794}, "O2": {"Vzz_1e21_V_per_m2": 2.45, "asymmetry": 0.25, "isotope": "17O", "quadrupole_coupling_size_MHz": 1.51, "highest_NQR_line_MHz": 0.449}, "O3": {"Vzz_1e21_V_per_m2": 2.71, "asymmetry": 0.01, "isotope": "17O", "quadrupole_coupling_size_MHz": 1.68, "highest_NQR_line_MHz": 0.504}, "O4": {"Vzz_1e21_V_per_m2": 3.39, "asymmetry": 0.21, "isotope": "17O", "quadrupole_coupling_size_MHz": 2.1, "highest_NQR_line_MHz": 0.625}, "O5": {"Vzz_1e21_V_per_m2": 3.59, "asymmetry": 0.31, "isotope": "17O", "quadrupole_coupling_size_MHz": 2.22, "highest_NQR_line_MHz": 0.654}, "O6": {"Vzz_1e21_V_per_m2": 4.45, "asymmetry": 0.16, "isotope": "17O", "quadrupole_coupling_size_MHz": 2.76, "highest_NQR_line_MHz": 0.823}}}, "ground_state": {"method": "r²SCAN", "program": "dft", "energy_above_hull_meV_per_atom": 0, "magnetic_order": "none"}, "notes_on_the_results": {"notes": ["By Löwdin's projections, Re1's d orbitals hold 4.58 electrons, and dxy + dx²−y² − (dxz + dyz)/2 − dz² is 0.00, with z along the axis of Vzz; Re2's d orbitals hold 4.58 electrons, and dxy + dx²−y² − (dxz + dyz)/2 − dz² is 0.00, with z along the axis of Vzz. These counts move charge from anions to cations, so they compare only between sites with like neighbours, and to about 0.03 electron. A positive imbalance makes Vzz more positive, but uneven p orbitals, which aren't counted, often outweigh it.", "The remaining notes are on the crystal's structure and ground state.", "The ground state's band edges weren't searched for again with spin–orbit coupling, so its gap with that may be too wide."]}, "run_times": {"this_property": ["r²SCAN single point with electric field gradients (33 atoms, 81 k-points, 800 eV cutoff): 48 s on 16 vCPUs (AMD EPYC).", "r²SCAN single point (33 atoms, 81 k-points): 23 s on 16 vCPUs (AMD EPYC).", "Together these used 19 vCPU-minutes."]}}